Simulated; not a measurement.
{"formula": "NiCoGeO4", "space_group": "Imma", "property": "band gap", "method": {"name": "HSE06, without phonons or spin–orbit coupling", "program": "dft", "known_error": "In our tests on 44 magnetic insulators of 3d metals, HSE06 missed the measured gap, mostly an edge of absorption, by 0.7 eV on average, and was usually too wide."}, "notes": ["Whether the gap is direct is judged in the zone of the magnetic cell, which is twice as large as the crystal's primitive cell and folds its bands.", "Excitations within a partly filled d shell can absorb light far below this gap.", "The remaining notes are on the crystal's structure and ground state.", "r²SCAN+U can choose the wrong magnetic order, or give one to a crystal that really has none."], "structure": {"cell": {"a": 5.845, "b": 5.883, "c": 8.277}, "sites": [["Ni", "4a", 0, 0, 0], ["Co", "4c", 0.25, 0.25, 0.25], ["Ge", "4e", 0, 0.25, 0.6263], ["O", "8h", 0, 0.0034, 0.7503], ["O", "8i", 0.2505, 0.25, 0.9978]], "relaxed_in": "r²SCAN+U (U = 2.4 eV on Ni and 2.3 eV on Co)", "starting_structure": "a calculated one from the Alexandria database"}, "values": {"band_gap_eV": 3.28, "gap_type": "direct", "least_direct_gap_eV": 3.28, "sizes_of_the_largest_moments_within_atomic_spheres_μB": {"Co": 2.62, "Ni": 1.72, "O": 0.1}}, "ground_state": {"method": "r²SCAN+U", "program": "dft", "energy_above_hull_meV_per_atom": 19, "band_gap_eV": 2.44, "magnetic_order": "antiferromagnetic"}, "notes_on_the_results": {"notes": ["The remaining notes are on the crystal's structure and ground state.", "The crystal lies 19 meV per atom above another structure of this formula, one built by analogy with a form of ZnNiGeO₄, in space group P4_122."]}, "run_times": {"this_property": ["HSE06 single point with band energies (28 atoms, 24 k-points, bands at 4 k-points, spin-polarised): 2.7 min on 16 vCPUs (AMD EPYC)."]}}